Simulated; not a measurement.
{"formula": "Ba3(BO3)(PO4)", "space_group": "P6_3mc", "property": "surface energy and band edges", "of": {"face": "(0 0 0 1)", "terminations": ["Ba, with 3 O at 0.96 Å beneath it as cut", "Ba, with BO3 at 0.32 Å beneath it as cut"]}, "method": {"name": "r²SCAN on a slab", "program": "dft"}, "notes": ["Those differ slightly, which adds to the error of any difference between the runs, and can by itself fail a check.", "The cut breaks 22.7 Ba–O (2.77 to 3.10 Å) bonds per nm², for the two new faces together.", "The slab's two sides differ, so its energy and stress are their means, and any pair of numbers is in the order of the terminations.", "The slab is bare and stoichiometric. A learned potential (PET-OMat) chose its cut.", "The remaining notes are on the crystal's structure and ground state.", "The gap in r²SCAN is typically 20 to 30% too narrow, by our tests."], "caution": "Some of these results are doubtful; see the notes after them.", "values": {"mean_surface_energy_J_per_m2": null, "ionisation_energy_eV": null, "electron_affinity_eV": null}, "structure": {"cell": {"a": 5.521, "c": 14.723}, "sites": [["Ba", "2a", 0, 0, 0], ["Ba", "2b", "1/3", "2/3", 0.1213], ["Ba", "2b", "1/3", "2/3", 0.8374], ["B", "2b", "1/3", "2/3", 0.4787], ["P", "2a", 0, 0, 0.2231], ["O", "2a", 0, 0, 0.3276], ["O", "6c", 0.1511, 0.8489, 0.6866], ["O", "6c", 0.4786, 0.5214, 0.478]], "relaxed_in": "r²SCAN", "starting_structure": "a calculated one from the Materials Project", "slab": {"atoms": 48, "thickness_A": 29.4, "surface_cell": {"a": 5.52, "b": 5.52, "gamma": 120.0}}}, "ground_state": {"method": "r²SCAN", "program": "dft", "energy_above_hull_meV_per_atom": 29, "magnetic_order": "none"}, "notes_on_the_results": {"notes": ["As cut, the slab has an electric field inside, from a polar cut or from charge that passes between its sides, and it wasn't relaxed. Another termination of this face needn't have one. Such a field tilts a slab's levels, and makes its energy depend on its thickness. So its figures are unreliable, and none is given as a value."], "on_the_method": {"known_error": "None applies, since it gives no value."}}, "run_times": {"this_property": ["The learned potential PET-OMat, first guess at the structure, which DFT may not use (24 atoms): 8 s on 4 vCPUs (Intel Xeon).", "The learned potential PET-OMat, screening and relaxations of candidate slabs, 5 runs: from 3.9 min (at most 128 atoms, 1 face) to 17 min (at most 128 atoms, 11 faces) on 16 vCPUs, summing to 36 min.", "r²SCAN single point, 2 runs (48 atoms, cell with vacuum): 39 s (16 k-points) and 1.7 min (100 k-points) on 16 vCPUs (AMD EPYC).", "r²SCAN single point, 6 runs (24 atoms): from 17 s (32 k-points) to 2.6 min (108 k-points) on 4 vCPUs (AMD EPYC), summing to 9.6 min.", "r²SCAN single point, 16 runs: from 26 s (24 atoms, 500 k-points) to 11 min (120 atoms, 40 k-points, cell with vacuum) on 16 vCPUs (AMD EPYC), summing to 77 min.", "r²SCAN relaxation in a fixed cell, 5 runs (cell with vacuum): from 1.8 min (72 atoms, 3 k-points, 10 steps) to 10 min (120 atoms, 21 k-points, 12 steps) on 16 vCPUs (AMD EPYC), summing to 21 min.", "r²SCAN single point with band energies (120 atoms, 40 k-points, bands at 18 k-points, cell with vacuum): 21 min on 16 vCPUs (AMD EPYC).", "r²SCAN single point with band energies (24 atoms, 32 k-points, bands at 1 k-point): 25 s on 4 vCPUs (AMD EPYC).", "HSE06 single point with band energies (24 atoms, 32 k-points, bands at 2 k-points): 46 s on 16 vCPUs (AMD EPYC).", "Together these used 43 vCPU-hours.", "These runs were for 5 cuts of its faces together."]}}